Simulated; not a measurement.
{"material": "amorphous SiO₂/largely crystalline HfO₂ with an oxide layer of 75% Ti and 25% C", "family": "dipole layers between amorphous silica and largely crystalline hafnia", "design": {"dopant": "Ti", "codopant": "C", "share": 25}, "added_cations_1e14_per_cm2": {"C": 1.81, "Ti": 5.44}, "method": "Learned potentials made this structure. NEP89 quenched the two films, and PET-MAD relaxed them, and then, with every mass set to 25 u, melted the middle of the stack at 5000 K, held it at 3200 K for 4.5 ps, cooled it to 1400 K in 9 ps and then to 100 K, and relaxed it. r²SCAN at 500 eV (PAW, Γ point, dipole correction) then relaxed it for up to 12 steps, towards 0.12 eV/Å. Atoms tagged 0 stayed where the potentials put them, and those tagged 2 moved as one body. The undoped stacks' and crystalline oxides' values were calculated beforehand in the DFT code, with the same PAW files. A threshold shift is the vacuum step of a blank, which is the same stack with a layer of HfO₂, less this stack's. In trials with C alone, no chain of bonds joined the silica to the hafnia in 12 of 16 cells. The shift of such a cell is that of two separate faces with the oxide between them, and not of a bonded gate stack. About half of the carbon was free CO₂.", "check_against_measurements": "This method missed its check: for six elements, differences between mean shifts were 0.32 V off, where 0.25 was allowed and predicting no change gives 0.44. That supports a large change's direction, and not its size. The other quantities are unchecked. No measured shift was compared for C. Measured with Ti alone, in other stacks: about +0.25 V for 1 nm of its oxide (Maeng et al., Applied Physics Letters 96, 082905, 2010).", "limits": "There is no silicon channel, gate metal or fixed charge, and the layer was put at the interface by hand. The potentials have no explicit long-range electrostatics. PET-MAD's energies favour large dipoles more than r²SCAN's do, so it probably exaggerates differences between layers. The slab's free faces can set its gap. The melt's height is fixed by an assumed volume for each oxide, which the added thickness mostly repeats.", "note": "This is one small glass. Its step scatters from glass to glass by 0.6 to 1.2 V, depending on the layer, so only the mean of many is a prediction. A state's shares are as the DFT code divides it among the atoms, and another division would give other shares.", "zero_of_the_shifts": "The blank only adds HfO₂ to HfO₂, which should shift nothing, yet its vacuum step lies 0.26 ± 0.05 V from that of the stack with no layer, for an unknown cause. So the zero of these shifts is unsure by about that much, and those from the blank were mostly more negative than the measured ones. This layer's mean shift is negative from the blank and positive from the stack with no layer, so the calculation doesn't show which way it moves a threshold.", "threshold_shift_of_all_cells_V": {"mean": -0.143, "standard_error": 0.059, "cells": 124, "mean_from_the_stack_with_no_layer": 0.131}, "r2SCAN": {"vacuum_step_hafnia_less_silica_eV": -0.309, "slab_gap_eV": 3.168, "highest_filled_state_shares": {"Si": 0.0, "O": 0.94, "Hf": 0.06, "Ti": 0.0, "C": 0.0}, "lowest_empty_state_shares": {"Si": 0.02, "O": 0.21, "Hf": 0.01, "Ti": 0.77, "C": 0.0}, "threshold_shift_V": -0.087, "largest_force_left_eV_per_angstrom": 0.143, "dopants": {"C": {"effective_coordination_number": 2.96, "oxygen_bond_angstrom": 1.281, "share_of_its_oxygens_on_Si": 0.0, "share_of_its_oxygens_on_Hf": 0.67}, "Ti": {"effective_coordination_number": 4.01, "oxygen_bond_angstrom": 1.85, "share_of_its_oxygens_on_Si": 0.39, "share_of_its_oxygens_on_Hf": 0.48}}, "Si_O_Si_bridges": 40, "oxygens_on_one_Si": 16, "O_O_bonds": 0}, "structure_from_the_learned_potentials": {"cell_angstrom": [10.5, 10.5, 30.0], "elements": "Si O O Si Si Si Si O O Si Si O Si O O O O O O Si O O Si O O O O Si O Si O Si O O O O O O Si O O O Si O Si O Si Si O Si O Si Si O O Si O O O O O O O Si O Si O O O O O O O O O O Hf O O O O O O Hf Hf O Hf Hf Hf Hf O Hf O O Hf Hf Hf O O O O O O Hf Hf O O O O O O O Hf O O Hf O O O O O Hf O Hf O O O O O O O Hf O Hf O Hf Hf O O O Hf O Hf Hf O O O Ti O O O C Ti Ti O O O O Ti Ti O O O Ti O C O O", "tags": "111001111100101010001101100110101000101010111000011100101001101101110101111211211211111112111211211121221121112122111221211122121221121121112211111111111111111111111111", "positions_angstrom": [[8.042, 1.658, 16.379], [4.003, 4.756, 10.622], [3.811, 7.506, 11.201], [3.596, 3.694, 6.513], [5.059, 10.08, 8.333], [0.668, 2.913, 12.377], [3.139, 6.039, 11.22], [8.317, 0.78, 11.406], [10.168, 9.494, 12.214], [1.328, 6.932, 16.262], [6.963, 6.134, 8.101], [6.933, 4.547, 8.391], [9.302, 10.056, 10.944], [4.485, 0.013, 5.123], [9.647, 2.543, 12.754], [4.47, 0.942, 7.637], [2.826, 7.041, 16.956], [0.477, 1.61, 7.78], [4.698, 9.013, 7.186], [1.615, 8.083, 6.972], [2.553, 5.875, 12.735], [10.091, 5.722, 9.26], [4.222, 6.594, 6.466], [8.602, 7.986, 14.107], [8.16, 3.377, 10.673], [10.227, 4.294, 7.122], [6.672, 10.283, 8.5], [4.388, 9.008, 11.088], [1.942, 2.098, 15.725], [5.058, 1.201, 6.12], [9.985, 5.991, 13.178], [3.952, 9.093, 5.722], [10.143, 0.043, 9.65], [4.401, 7.62, 5.186], [2.312, 8.982, 5.763], [0.42, 6.954, 6.9], [1.864, 6.132, 10.231], [8.428, 6.353, 7.398], [4.245, 3.409, 9.664], [5.656, 6.439, 7.209], [9.72, 9.66, 15.566], [4.059, 3.789, 8.061], [3.05, 1.285, 11.642], [3.438, 2.116, 10.289], [7.238, 3.265, 9.331], [4.502, 2.638, 5.669], [7.608, 0.792, 7.601], [0.862, 3.185, 7.597], [8.03, 2.126, 8.472], [7.192, 7.862, 10.788], [8.319, 6.705, 16.439], [0.81, 4.948, 9.985], [9.959, 5.845, 7.639], [2.048, 3.235, 6.497], [8.399, 8.84, 10.401], [10.395, 0.1, 8.034], [6.784, 7.025, 9.457], [1.39, 3.783, 9.024], [3.802, 5.15, 5.865], [4.28, 9.56, 9.586], [3.473, 10.196, 11.773], [8.996, 0.065, 7.172], [8.0, 1.443, 18.001], [8.268, 2.314, 11.921], [0.916, 9.347, 7.773], [8.445, 6.554, 13.316], [5.763, 2.851, 9.839], [5.974, 8.788, 11.394], [6.688, 1.162, 6.285], [0.522, 4.167, 11.354], [2.917, 7.122, 7.381], [7.723, 6.805, 11.892], [3.835, 0.018, 20.82], [1.458, 3.642, 20.329], [5.734, 10.102, 18.489], [6.838, 0.33, 24.877], [4.106, 3.342, 18.649], [4.95, 9.814, 14.325], [8.768, 6.106, 23.237], [1.361, 0.82, 20.69], [3.852, 5.118, 19.896], [10.032, 4.066, 22.496], [8.362, 8.951, 18.009], [7.579, 10.287, 19.443], [0.183, 4.258, 18.822], [3.048, 3.665, 16.795], [2.334, 0.311, 19.017], [5.85, 5.767, 20.054], [0.276, 2.419, 21.528], [5.365, 5.906, 23.746], [9.173, 7.633, 21.17], [5.762, 2.283, 21.833], [3.59, 9.475, 16.007], [3.678, 9.497, 23.705], [4.802, 8.995, 19.986], [10.404, 6.01, 21.896], [7.704, 7.684, 22.531], [4.126, 2.667, 20.549], [7.04, 2.609, 12.927], [9.456, 9.822, 20.072], [6.75, 4.907, 24.721], [4.535, 4.202, 14.215], [0.47, 7.607, 23.001], [5.598, 9.948, 23.686], [2.643, 6.997, 19.202], [6.726, 8.706, 20.606], [7.512, 2.772, 22.787], [6.176, 6.39, 21.906], [6.691, 4.076, 20.73], [8.808, 4.209, 17.823], [2.09, 2.569, 22.622], [7.367, 6.227, 18.851], [2.842, 0.641, 22.449], [6.163, 7.977, 23.857], [5.917, 3.932, 18.3], [9.754, 7.793, 19.114], [3.604, 7.689, 21.179], [6.483, 0.362, 22.07], [4.724, 4.193, 22.724], [4.79, 7.196, 18.723], [3.611, 6.638, 24.249], [2.997, 4.121, 21.684], [1.657, 5.464, 18.488], [7.986, 8.657, 16.043], [8.646, 9.363, 23.148], [9.99, 0.898, 22.592], [3.076, 9.029, 18.787], [9.002, 2.493, 24.826], [9.556, 1.743, 15.855], [1.938, 5.732, 22.214], [4.558, 1.384, 23.273], [7.69, 3.12, 19.27], [3.778, 1.39, 18.066], [8.28, 1.022, 23.707], [6.001, 8.542, 16.436], [10.289, 9.387, 21.909], [8.404, 4.149, 23.922], [9.541, 2.825, 19.979], [1.014, 7.938, 20.118], [6.756, 1.584, 20.095], [2.561, 7.765, 23.004], [1.556, 9.696, 22.753], [5.161, 0.177, 16.535], [6.467, 3.827, 14.328], [4.774, 1.87, 15.509], [7.541, 5.423, 14.048], [0.305, 7.486, 17.394], [0.061, 9.051, 13.971], [7.19, 0.313, 15.907], [4.182, 7.732, 14.736], [7.284, 3.046, 15.959], [2.04, 2.872, 16.744], [0.452, 0.568, 15.936], [4.735, 7.196, 16.61], [9.901, 5.761, 19.888], [5.713, 5.744, 16.383], [1.441, 3.599, 13.651], [1.445, 1.604, 11.818], [3.545, 2.757, 14.52], [1.124, 5.509, 13.803], [3.726, 1.948, 12.951], [1.136, 5.414, 15.66], [1.193, 2.773, 17.677], [7.46, 5.421, 17.222], [1.159, 10.425, 14.35], [4.211, 9.0, 14.908], [1.109, 7.652, 14.754], [1.016, 0.077, 17.561]]}, "structure_after_r2SCAN": {"cell_angstrom": [10.5, 10.5, 30.0], "elements": "Si O O Si Si Si Si O O Si Si O Si O O O O O O Si O O Si O O O O Si O Si O Si O O O O O O Si O O O Si O Si O Si Si O Si O Si Si O O Si O O O O O O O Si O Si O O O O O O O O O O Hf O O O O O O Hf Hf O Hf Hf Hf Hf O Hf O O Hf Hf Hf O O O O O O Hf Hf O O O O O O O Hf O O Hf O O O O O Hf O Hf O O O O O O O Hf O Hf O Hf Hf O O O Hf O Hf Hf O O O Ti O O O C Ti Ti O O O O Ti Ti O O O Ti O C O O", "tags": "111001111100101010001101100110101000101010111000011100101001101101110101111211211211111112111211211121221121112122111221211122121221121121112211111111111111111111111111", "positions_angstrom": [[8.37, 1.846, 16.276], [4.017, 4.755, 10.604], [3.839, 7.526, 11.154], [3.596, 3.694, 6.513], [5.059, 10.08, 8.333], [0.762, 2.965, 12.374], [3.172, 6.064, 11.166], [8.36, 0.811, 11.445], [10.293, 9.563, 12.144], [1.612, 7.013, 16.135], [6.963, 6.134, 8.101], [6.933, 4.547, 8.391], [9.317, 10.084, 10.947], [4.485, 0.013, 5.123], [9.744, 2.585, 12.734], [4.47, 0.942, 7.637], [3.13, 7.191, 16.717], [0.477, 1.61, 7.78], [4.698, 9.013, 7.186], [1.615, 8.083, 6.972], [2.582, 5.936, 12.683], [10.102, 5.73, 9.26], [4.222, 6.594, 6.466], [8.589, 8.106, 13.994], [8.204, 3.39, 10.661], [10.227, 4.294, 7.122], [6.672, 10.283, 8.5], [4.419, 9.027, 11.089], [2.19, 2.066, 15.579], [5.058, 1.201, 6.12], [10.048, 6.106, 13.132], [3.952, 9.093, 5.722], [10.124, 0.06, 9.635], [4.401, 7.62, 5.186], [2.312, 8.982, 5.763], [0.42, 6.954, 6.9], [1.906, 6.159, 10.166], [8.428, 6.353, 7.398], [4.266, 3.406, 9.652], [5.656, 6.439, 7.209], [9.942, 9.777, 15.385], [4.059, 3.789, 8.061], [3.118, 1.317, 11.624], [3.459, 2.098, 10.228], [7.257, 3.271, 9.337], [4.502, 2.638, 5.669], [7.608, 0.792, 7.601], [0.862, 3.185, 7.597], [8.03, 2.126, 8.472], [7.209, 7.846, 10.808], [8.8, 7.045, 16.334], [0.842, 4.975, 9.966], [9.959, 5.845, 7.639], [2.048, 3.235, 6.497], [8.424, 8.834, 10.471], [10.395, 0.1, 8.034], [6.807, 7.033, 9.456], [1.39, 3.783, 9.024], [3.802, 5.15, 5.865], [4.283, 9.58, 9.591], [3.547, 10.232, 11.801], [8.996, 0.065, 7.172], [8.39, 1.626, 17.887], [8.347, 2.36, 11.933], [0.916, 9.347, 7.773], [8.487, 6.62, 13.32], [5.786, 2.861, 9.855], [5.997, 8.787, 11.393], [6.688, 1.162, 6.285], [0.602, 4.231, 11.364], [2.917, 7.122, 7.381], [7.697, 6.757, 11.908], [4.085, 0.293, 20.572], [1.746, 3.853, 20.116], [5.998, 10.39, 18.333], [7.085, 0.568, 24.666], [3.984, 3.836, 18.522], [5.246, 10.218, 14.306], [9.015, 6.344, 23.026], [1.613, 1.077, 20.462], [4.079, 5.505, 19.914], [10.279, 4.304, 22.284], [8.622, 9.194, 17.834], [7.834, 10.542, 19.29], [0.531, 4.482, 18.564], [3.263, 3.795, 16.34], [2.632, 0.577, 18.818], [6.11, 5.947, 19.819], [0.511, 2.662, 21.296], [5.613, 6.144, 23.535], [9.405, 7.805, 20.935], [6.015, 2.541, 21.588], [3.793, 9.876, 15.901], [3.926, 9.736, 23.494], [5.053, 9.225, 19.786], [10.661, 6.241, 21.705], [7.952, 7.922, 22.32], [4.341, 2.979, 20.329], [7.169, 2.701, 12.98], [9.7, 10.046, 19.904], [6.998, 5.146, 24.51], [4.684, 4.45, 13.934], [0.718, 7.845, 22.79], [5.845, 10.187, 23.475], [2.85, 7.244, 19.029], [6.968, 8.938, 20.416], [7.759, 3.011, 22.576], [6.433, 6.602, 21.69], [7.06, 4.329, 20.526], [9.161, 4.497, 17.587], [2.337, 2.807, 22.41], [7.66, 6.423, 18.613], [3.09, 0.879, 22.238], [6.411, 8.215, 23.646], [5.886, 4.281, 18.266], [9.996, 8.055, 18.947], [3.823, 7.99, 20.977], [6.731, 0.6, 21.858], [4.971, 4.431, 22.512], [5.02, 7.427, 18.528], [3.859, 6.876, 24.038], [3.25, 4.365, 21.557], [2.321, 5.389, 18.248], [8.141, 8.934, 15.872], [8.894, 9.602, 22.937], [10.238, 1.136, 22.381], [3.318, 9.257, 18.582], [9.25, 2.731, 24.615], [9.875, 1.886, 15.711], [2.186, 5.97, 22.003], [4.806, 1.622, 23.062], [7.918, 3.402, 18.988], [4.043, 1.683, 17.832], [8.528, 1.26, 23.496], [6.2, 8.807, 16.353], [10.552, 9.613, 21.717], [8.652, 4.387, 23.711], [9.801, 3.152, 19.723], [1.263, 8.234, 19.99], [7.055, 1.874, 19.893], [2.809, 8.003, 22.793], [1.804, 9.934, 22.542], [5.363, 0.586, 16.435], [6.548, 3.871, 14.384], [5.155, 2.31, 15.278], [7.729, 5.472, 14.177], [0.778, 7.532, 17.426], [0.296, 9.131, 13.851], [7.445, 0.568, 15.791], [4.424, 8.142, 14.614], [7.571, 3.236, 15.997], [2.348, 2.924, 16.511], [0.719, 0.636, 15.804], [5.02, 7.419, 16.457], [10.391, 6.008, 19.634], [6.037, 5.994, 16.197], [1.551, 3.668, 13.632], [1.521, 1.647, 11.822], [3.716, 3.048, 14.336], [1.167, 5.594, 13.76], [3.838, 2.079, 12.848], [1.257, 5.491, 15.636], [1.674, 2.868, 17.601], [7.867, 5.733, 16.932], [1.445, 10.423, 14.212], [4.46, 9.396, 14.838], [1.286, 7.676, 14.642], [1.216, 0.178, 17.435]]}, "run_times": ["melt and quench of 2 cells with the learned potential PET-MAD, 64 runs (168 atoms): 2,254 to 6,858 s each on 4 vCPUs (AMD EPYC, Intel Xeon).", "r²SCAN relaxation, 124 runs (168 atoms): 97 to 1,110 s each on 16 vCPUs (AMD EPYC, Intel Xeon).", "HSE06 single point, 4 runs (168 atoms): 434 to 783 s each on 16 vCPUs (AMD EPYC, Intel Xeon)."]}